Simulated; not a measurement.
{"formula": "Sn5PSe4", "space_group": "I4/mmm", "property": "plasma frequency and Fermi velocity", "method": {"name": "r²SCAN+rVV10", "program": "The DFT code and BoltzTraP2 26.3.1", "known_error": "In our tests on 28 metals, its plasma frequencies missed the measured ones by 13% in the median and were mostly too high, most of all in the magnets Fe and FeSn, at 1.7 and 2.6 times the measured."}, "notes": ["BoltzTraP2 interpolated the bands from 218 irreducible k-points. The sums over the Fermi surface are at 300 K, without spin–orbit coupling. The plasma frequency is Drude's, unscreened. All electrons are taken to have one mean free path λ, which isn't calculated. Correlations that make electrons heavier are left out."], "values": {"plasma_frequency_eV": 3.43, "rms_fermi_velocity_1e5_m_per_s": 6.4, "resistivity_times_mean_free_path_1e-16_ohm_m2": 27.8, "lowest_plasma_frequency_eV": 2.3, "highest_plasma_frequency_eV": 3.88, "resistivity_times_mean_free_path_along_best_axis_1e-16_ohm_m2": 21.9, "resistivity_times_mean_free_path_along_worst_axis_1e-16_ohm_m2": 60.5}, "structure": {"cell": {"a": 4.153, "c": 29.733}, "sites": [["Sn", "2a", 0, 0, 0], ["Sn", "4e", 0, 0, 0.2012], ["Sn", "4e", 0, 0, 0.4076], ["P", "2b", 0, 0, 0.5], ["Se", "4e", 0, 0, 0.0985], ["Se", "4e", 0, 0, 0.2994]], "relaxed_in": "r²SCAN+rVV10", "starting_structure": "a calculated one from the Alexandria database"}, "ground_state": {"method": "r²SCAN+rVV10", "program": "dft", "energy_above_hull_meV_per_atom": 68, "magnetic_order": "none"}, "notes_on_the_results": {"notes": ["The plasma frequency is 3.88 eV in the ab plane and 2.30 along c, with a root mean square of 3.43. On their own k-mesh, these sums have 0.28 states per eV and atom at the Fermi level.", "The resistivity times λ is 21.9 × 10⁻¹⁶ Ω m² in the ab plane and 60.5 along c, with a harmonic mean of 27.8."]}, "run_times": {"this_property": ["r²SCAN+rVV10 single point with band energies, 5 runs (10 atoms, 200 k-points): from 7 s (bands at 40 k-points) to 38 s (bands at 320 k-points) on 16 vCPUs (AMD EPYC), summing to 1.7 min.", "BoltzTraP2, band interpolation and Boltzmann transport, 3 runs (10 atoms, 5 bands): from 3 s (106 irreducible k-points) to 4 s (40 irreducible k-points) on 4 vCPUs (AMD EPYC), summing to 10 s.", "Together these used 28 vCPU-minutes."]}}